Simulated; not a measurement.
{"material": "amorphous In₄₀Ga₃₃Zn₂₇ oxide", "nominal_atomic_percent": {"Ga": 13.95, "In": 16.91, "O": 57.72, "Zn": 11.42}, "how_its_cells_were_made": "The learned potential PET-MAD-S 1.6 cooled 6 melts of about 97 atoms (starting temperature 3100 to 3500 K) at 67 to 76 K/ps, with its pressure corrected to DFT's, to 45% of their starting temperature, and then to 300 K in a few ps. VASP, in r²SCAN+rVV10 without spin, then relaxed each glass's atoms and volume at 0 K. Springs kept the hot anions from pairing. So fast a quench leaves more disorder than a real glass has, and the composition may really crystallise or unmix.", "cell": "Number 5 of 5. One cell's values scatter about the glass's.", "atoms_in_the_cell": {"Ga": 13, "In": 17, "O": 57, "Zn": 12}, "structure": {"method": "A learned potential's quench, last relaxed in r²SCAN+rVV10 by our DFT code.", "cubic_cell_side_angstrom": 10.767, "positions_angstrom": {"Ga": [[6.06, 10.08, 3.72], [7.16, 0.33, 1.08], [8.45, 5.06, 2.99], [6.35, 2.61, 3.14], [0.87, 9.1, 5.07], [10.06, 10.12, 2.18], [2.73, 5.49, 2.19], [8.44, 4.87, 6.66], [9.27, 2.08, 4.19], [3.13, 7.13, 4.44], [3.94, 3.23, 0.92], [3.03, 9.65, 2.56], [8.17, 7.86, 1.09]], "In": [[8.2, 1.5, 7.59], [6.38, 6.97, 8.6], [4.83, 8.7, 0.46], [1.38, 1.97, 2.95], [5.0, 0.79, 9.1], [5.76, 5.71, 1.8], [0.01, 3.99, 8.3], [7.98, 7.32, 4.83], [0.94, 8.44, 10.5], [0.57, 0.03, 8.12], [0.06, 6.92, 2.49], [4.28, 1.57, 5.51], [0.14, 7.23, 7.34], [5.58, 3.81, 8.06], [0.4, 4.24, 0.71], [7.53, 3.54, 10.66], [3.14, 8.63, 8.16]], "O": [[10.53, 8.87, 8.65], [2.21, 10.27, 9.31], [1.55, 4.27, 9.69], [9.96, 7.37, 0.49], [10.2, 0.92, 3.08], [7.88, 7.85, 9.78], [6.68, 2.2, 8.95], [3.63, 2.03, 10.31], [1.81, 7.17, 9.02], [7.52, 9.28, 4.45], [9.56, 0.7, 9.0], [6.72, 5.72, 3.73], [0.71, 2.17, 0.82], [0.25, 8.93, 3.2], [9.54, 4.21, 10.11], [6.75, 7.57, 6.65], [8.36, 9.71, 1.47], [8.44, 1.16, 5.5], [0.9, 5.2, 6.7], [5.71, 3.26, 1.5], [8.74, 7.1, 2.81], [1.6, 6.12, 3.87], [5.86, 10.49, 10.69], [7.74, 5.14, 1.21], [4.07, 6.47, 2.93], [2.66, 0.58, 2.06], [6.57, 0.82, 2.77], [0.11, 2.95, 4.58], [9.33, 5.96, 7.94], [0.22, 10.28, 0.58], [2.76, 8.73, 0.93], [0.35, 10.67, 6.01], [4.86, 9.39, 2.53], [9.93, 8.25, 5.67], [3.73, 4.7, 8.29], [6.65, 4.62, 6.53], [6.36, 7.55, 1.15], [9.17, 3.29, 7.2], [1.15, 2.14, 7.82], [4.53, 7.51, 9.44], [6.66, 5.05, 9.39], [4.02, 5.1, 0.6], [2.61, 3.6, 2.2], [5.2, 3.11, 4.46], [8.21, 1.72, 0.61], [2.44, 1.56, 4.74], [8.06, 3.22, 3.4], [4.3, 2.12, 7.53], [7.76, 10.2, 7.44], [1.87, 8.15, 6.47], [4.04, 6.2, 5.71], [4.73, 9.89, 7.91], [5.26, 10.59, 5.27], [9.11, 5.47, 5.04], [1.45, 6.13, 1.05], [10.29, 4.81, 2.58], [2.63, 8.9, 4.19]], "Zn": [[2.75, 5.45, 6.85], [8.68, 9.38, 8.9], [8.92, 10.04, 5.71], [9.99, 1.25, 0.04], [0.99, 1.84, 5.92], [2.73, 2.93, 8.72], [5.47, 5.04, 5.02], [2.05, 0.62, 0.22], [0.28, 4.89, 4.76], [6.13, 9.44, 6.61], [2.97, 5.81, 9.84], [9.0, 6.14, 9.91]]}}, "density": {"method": "The volume that VASP's r²SCAN+rVV10 gave after the learned potential's quench.", "known_error": "It was 4% from the measured density (root mean square) in 45 oxide glasses and dense films.", "g_per_cm3": 6.06}, "thermal_conductivity": {"method": "Calculated by the harmonic theory of Allen and Feldman, in r²SCAN+rVV10 without spin, by our plane-wave PAW DFT code. That relaxed the cell's atoms again at its volume, to 0.003 eV/Å, and found its force constants by perturbation theory, at 500 eV and Γ. They were interpolated to 4×4×4 wavevectors, with the long-ranged forces of the Born charges. A mode's diffusivity sums its couplings to the others by the heat flux, and we gave that sum's delta function a Gaussian's standard deviation of 0.97 meV, which is four spacings of the lower half of the modes. The modes have Bose–Einstein statistics, and the structure is frozen at every temperature. Anharmonicity, the long free paths of sound waves, any electrons' heat and a film's interfaces are left out.", "known_error": "It usually reads low, and it failed its check on films. For about 55 bulk oxide glasses at room temperature, it gave a median 0.8 of the measured value, and 0.65 to 1.1 for eight in ten. About a quarter of those were measured as diffusivities, which we multiplied by our own heat capacities. For 19 oxide and nitride films the median was 0.8 too, but that range was 0.5 to 1.6, and it predicted the changes between one laboratory's films no better than assuming none. In–Zn and In–Ga–Zn oxides read 0.45 to 0.75, and no oxide of Hf or Zr could be checked. Other temperatures are nearly unchecked, and the cold values can be much lower still, as Si₃N₄'s was at 100 K.", "at_300_k_w_per_m_k": 0.799, "along_x_y_and_z_at_300_k_w_per_m_k": [0.802, 0.82, 0.774], "by_temperature_w_per_m_k": {"100 K": 0.477, "150 K": 0.611, "200 K": 0.699, "250 K": 0.758, "300 K": 0.799, "400 K": 0.848, "500 K": 0.874, "600 K": 0.89}}, "dielectric_response": {"method": "Perturbation theory in r²SCAN+rVV10 by our DFT code, on a shifted 2×2×2 mesh, with the ions' part from the harmonic modes at Γ. One soft mode can dominate that part in a cell.", "known_error": "These weren't themselves checked against measurements. In 356 oxide cells both constants were a median 2% above those of a method in VASP, whose static constant erred by about 25% against measured oxides. That one was 1.6 to 1.8 times too high for five of nine films with much La or Zr, and only 0.4 to 0.6 of the four highest measured constants, those of Nb₂O₅, SrTa₂O₆, LaLuO₃ and a bismuth borate.", "electronic_dielectric_constant": 4.17, "static_dielectric_constant": 14.0, "mean_born_charges_e": {"Ga": 2.95, "In": 3.19, "O": -2.08, "Zn": 2.14}}, "notes_on_the_results": {"remarks": ["One melt gave no relaxation. The relaxation stalled."]}, "run_times": ["r²SCAN+rVV10 relaxation, perturbation theory with a field and Allen–Feldman sums in our DFT code (99 atoms): 734 s on 16 vCPUs (AMD EPYC)."]}